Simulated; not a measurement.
{"material": "Hf₂Pd on β-Ga₂O₃(010)", "family": "contacts to zinc oxide and gallium oxide", "design": {"semiconductor": "beta-Ga2O3", "face": "(010)", "contact": "Hf2Pd"}, "name": "Hf₂Pd on β-Ga₂O₃(010)", "semiconductor": "beta-Ga2O3", "semiconductor_face": "(010)", "contact": "Hf2Pd", "contact_structure": "relaxed from COD 1522586", "contact_space_group": "I4/mmm", "spin": "none, so any magnetic order is left out", "terminating_element": null, "segregated_element": null, "method": "Periodic cells of alternating semiconductor and contact, each with two interfaces and its own orientation of the contact, which takes the strain. The learned potential PET-MAD chose each cell's endings and arrangement. The DFT code then relaxed all but the semiconductor's middle in r²SCAN (PAW, 480 eV). A barrier joins r²SCAN's Fermi level to the bulk's HSE06 band edges through the electrostatic potential in that middle. It and the interface energy are means of the cell's two interfaces. The interface energy is against the bulk semiconductor and the strained contact, whose strain energy is the learned potential's, at the chemical potentials given, which are in the middle of any range that is left free, and against the pure element for any added atoms. That with no reservoir has each cell at the potentials that favour it least, of those that the two crystals allow. A relaxation has settled once its forces are under 0.12 eV/Å and the next step promises under 0.03 eV, or once they are under 0.35 eV/Å and two steps have gained under 0.03 eV.", "check_against_measurements": {"summary": "This method failed its comparison with measurements on such contacts. Against published electron barriers of 28 contacts on ZnO and β-Ga₂O₃, it was 0.57 eV off (root mean square), and 0.28 eV too low on average. The difference between two contacts was 0.75 eV off, which is worse than the 0.25 eV of predicting none, as it makes barriers vary with the metal far more than measured ones do. Compounds and interface energies are unchecked. That comparison came before the search was made to favour stoichiometric faces, and a rerun of most of its cases was still worse than predicting none. The calculated gaps of ZnO and β-Ga₂O₃ are only 2.50 and 4.19 eV, against a measured 3.35 (as quoted in Allen's thesis, University of Canterbury, 2008) and 4.88 (as quoted by Mock et al., Physical Review B 96, 245205, 2017), so hole barriers are probably too low. So these values are this method's, and aren't known to be a real contact's.", "properties": {}}, "notes": ["every interface is clean and at 0 K; the search lets the outer 3 to 4 Å of each crystal mix, which for a reactive metal can take up most or all of the contact, as that may be only 11 Å thick", "the search is short and can miss the lowest arrangement, and the barriers have no image lowering or band bending", "the k-mesh is shifted to leave out the zone's centre, so states at a band's very edge aren't sampled; a negative barrier means that the Fermi level lies in the band, and its size is rough", "in choosing the cells, any more or less O than a stoichiometric face has was priced at whichever end of the semiconductor's range of chemical potentials favours it least"], "caution": "Some of these results are doubtful; see the notes after them.", "electron_barrier_eV": -0.03, "hole_barrier_eV": 4.22, "hse06_band_gap_eV": 4.19, "interface_energy_J_per_m2": -1.44, "interface_energy_with_no_reservoir_J_per_m2": -0.62, "values_are": "means over the cells", "cells_without_a_result": 0, "barrier_standard_error_eV": 0.27, "barrier_standard_error_is": "from the 0.27 eV by which such a contact's cells usually scatter", "chemical_potentials_against_the_elements_eV": {"Ga": -2.61, "O": -1.74, "Hf": -0.39, "Pd": -0.78}, "cells": [{"contact_face": "(101)", "contact_strains_percent": [0.2, -6.7], "area_angstrom2": 69.1, "formula": "Ga63Hf39O97Pd16", "electron_barrier_eV": -0.03, "hole_barrier_eV": 4.22, "interface_energy_J_per_m2": -1.44, "rough_electron_barriers_at_the_semiconductors_upper_and_lower_faces_from_the_field_in_its_middle_eV": [0.03, -0.1], "k_mesh": [6, 2, 1], "largest_force_eV_per_angstrom": 0.078, "relaxation_settled": true, "thickest_mixed_layer_angstrom": 3.8, "contact_atoms": 55, "contact_atoms_over_3.6_angstrom_from_the_semiconductors": 22, "structure_from_the_learned_potential": {"lattice_angstrom": [[5.808, 0.0, 0.0], [2.884, 11.902, 0.0], [1.486, -1.253, 40.237]], "species": ["Hf", "Hf", "Hf", "Hf", "Pd", "Pd", "Pd", "Ga", "Pd", "O", "Hf", "Hf", "Hf", "Hf", "O", "O", "Ga", "O", "Hf", "O", "Hf", "Hf", "O", "O", "Ga", "O", "O", "Ga", "O", "O", "O", "Ga", "O", "Ga", "Ga", "O", "Ga", "O", "O", "Ga", "Ga", "O", "O", "O", "Ga", "O", "O", "O", "O", "O", "Ga", "O", "Ga", "Ga", "Ga", "Ga", "Ga", "Ga", "Ga", "O", "O", "O", "O", "O", "O", "Ga", "Ga", "Ga", "Ga", "O", "O", "O", "O", "O", "O", "Ga", "Ga", "Ga", "Ga", "O", "O", "O", "O", "O", "O", "Ga", "Ga", "Ga", "Ga", "O", "O", "O", "O", "O", "O", "Ga", "Ga", "Ga", "Ga", "O", "O", "O", "O", "O", "O", "Ga", "Ga", "Ga", "Ga", "O", "O", "O", "O", "O", "O", "Ga", "Ga", "Ga", "Ga", "O", "O", "O", "O", "O", "O", "Ga", "Ga", "Ga", "Ga", "O", "O", "O", "O", "O", "O", "Ga", "Ga", "Ga", "Ga", "O", "O", "O", "O", "O", "O", "Ga", "Ga", "O", "O", "Ga", "Ga", "O", "O", "O", "O", "Ga", "O", "O", "O", "O", "Ga", "Ga", "O", "Ga", "O", "Hf", "O", "Ga", "Ga", "Ga", "Hf", "O", "Hf", "O", "O", "Hf", "O", "Hf", "Hf", "Hf", "O", "Hf", "Ga", "Pd", "Pd", "Pd", "Pd", "Hf", "Hf", "Hf", "Hf", "Hf", "Hf", "Hf", "Hf", "Pd", "Pd", "Pd", "Pd", "Hf", "Hf", "Hf", "Hf", "Hf", "Hf", "Hf", "Hf", "Pd", "Pd", "Pd", "Pd", "Hf", "Hf", "Hf", "Hf"], "cartesian_positions_angstrom": [[1.359, 2.156, -16.875], [2.195, 5.086, -16.584], [2.878, 7.932, -16.634], [3.479, 11.059, -16.535], [6.03, 6.925, -15.804], [4.673, 1.326, -15.936], [6.904, 9.915, -15.687], [5.412, 4.183, -16.0], [3.197, 3.391, -14.918], [3.848, 11.01, -14.483], [4.621, 9.024, -14.428], [2.052, 0.924, -14.182], [4.641, 5.651, -13.765], [1.962, 7.753, -13.78], [5.736, 3.763, -13.106], [6.069, 1.104, -13.162], [6.286, 10.694, -12.901], [3.133, 9.095, -12.844], [1.796, 4.217, -12.732], [2.82, 6.149, -12.481], [4.5, 2.254, -12.447], [3.209, 11.141, -12.369], [2.376, 2.201, -12.236], [5.887, 5.934, -12.074], [5.572, 7.924, -12.054], [4.645, 0.845, -11.005], [4.174, 3.799, -10.804], [2.849, 7.004, -10.731], [4.275, 11.814, -10.699], [7.069, 7.977, -10.642], [1.473, 3.928, -10.642], [5.644, 4.849, -10.561], [4.438, 7.9, -10.556], [7.192, 9.947, -10.563], [1.548, 1.815, -10.507], [2.858, 5.963, -9.215], [4.487, 1.173, -9.194], [2.842, 2.063, -9.132], [5.873, 9.834, -9.143], [4.296, 10.819, -9.129], [2.964, 4.048, -9.14], [2.669, 9.974, -9.141], [6.096, 2.031, -9.079], [5.797, 5.882, -9.084], [5.672, 7.796, -9.024], [4.338, 0.086, -7.701], [4.194, 3.97, -7.643], [4.399, 11.847, -7.618], [7.101, 8.006, -7.646], [1.615, 3.896, -7.617], [2.869, 6.999, -7.632], [4.457, 7.923, -7.578], [5.812, 4.823, -7.558], [7.308, 10.038, -7.563], [1.413, 1.881, -7.521], [4.339, 10.826, -6.065], [4.365, 1.053, -6.092], [2.992, 4.071, -6.053], [5.7, 7.83, -6.035], [2.724, 9.957, -6.104], [5.959, 1.966, -6.091], [5.926, 9.841, -6.125], [2.784, 2.053, -6.104], [2.844, 5.997, -6.105], [5.848, 5.903, -6.089], [5.802, 4.873, -4.557], [2.89, 7.029, -4.557], [7.328, 10.013, -4.557], [1.364, 1.888, -4.557], [4.192, 3.996, -4.557], [4.5, 7.906, -4.557], [1.58, 3.888, -4.557], [7.111, 8.013, -4.557], [4.309, 0.045, -4.557], [4.382, 11.857, -4.557], [4.339, 10.824, -3.038], [4.352, 1.078, -3.038], [2.982, 4.062, -3.038], [5.709, 7.839, -3.038], [2.729, 9.947, -3.038], [5.962, 1.955, -3.038], [5.926, 9.839, -3.038], [2.766, 2.062, -3.038], [2.847, 5.996, -3.038], [5.844, 5.906, -3.038], [5.802, 4.873, -1.519], [2.89, 7.029, -1.519], [7.328, 10.013, -1.519], [1.364, 1.888, -1.519], [4.192, 3.996, -1.519], [4.5, 7.906, -1.519], [1.58, 3.888, -1.519], [7.111, 8.013, -1.519], [4.309, 0.045, -1.519], [4.382, 11.857, -1.519], [4.339, 10.824, 0.0], [4.352, 1.078, 0.0], [2.982, 4.062, 0.0], [5.709, 7.839, 0.0], [2.729, 9.947, 0.0], [5.962, 1.955, 0.0], [5.926, 9.839, 0.0], [2.766, 2.062, 0.0], [2.847, 5.996, 0.0], [5.844, 5.906, 0.0], [5.802, 4.873, 1.519], [2.89, 7.029, 1.519], [7.328, 10.013, 1.519], [1.364, 1.888, 1.519], [4.192, 3.996, 1.519], [4.5, 7.906, 1.519], [1.58, 3.888, 1.519], [7.111, 8.013, 1.519], [4.309, 0.045, 1.519], [4.382, 11.857, 1.519], [4.339, 10.824, 3.038], [4.352, 1.078, 3.038], [2.982, 4.062, 3.038], [5.709, 7.839, 3.038], [2.729, 9.947, 3.038], [5.962, 1.955, 3.038], [5.926, 9.839, 3.038], [2.766, 2.062, 3.038], [2.847, 5.996, 3.038], [5.844, 5.906, 3.038], [5.802, 4.873, 4.557], [2.89, 7.029, 4.557], [7.328, 10.013, 4.557], [1.364, 1.888, 4.557], [4.192, 3.996, 4.557], [4.5, 7.906, 4.557], [1.58, 3.888, 4.557], [7.111, 8.013, 4.557], [4.309, 0.045, 4.557], [4.382, 11.857, 4.557], [4.348, 10.904, 6.146], [4.34, 1.085, 6.08], [2.943, 4.083, 5.974], [5.686, 7.839, 6.074], [2.771, 9.935, 6.09], [5.966, 1.927, 6.095], [5.912, 9.854, 6.19], [2.742, 2.025, 6.105], [2.826, 6.028, 6.095], [5.873, 5.916, 6.086], [7.383, 10.035, 7.525], [5.807, 4.794, 7.514], [4.175, 4.0, 7.436], [1.614, 3.884, 7.51], [1.364, 1.873, 7.608], [2.83, 7.038, 7.627], [7.049, 8.027, 7.682], [4.256, 0.062, 7.652], [4.508, 7.784, 7.682], [4.272, 11.835, 7.784], [3.01, 4.066, 8.864], [5.753, 2.417, 8.902], [2.702, 5.929, 9.11], [2.453, 9.941, 9.189], [2.708, 2.106, 9.152], [5.644, 7.515, 9.204], [4.427, 1.058, 9.214], [5.781, 5.391, 9.276], [3.922, 11.142, 9.508], [5.41, 10.389, 10.393], [5.773, 3.753, 10.462], [3.751, 3.812, 10.646], [7.211, 9.592, 10.792], [2.554, 6.795, 10.81], [5.902, 0.844, 11.282], [2.849, 1.959, 11.437], [1.6, 3.689, 11.75], [5.491, 7.04, 12.022], [5.288, 4.967, 12.205], [4.463, 8.72, 12.35], [4.642, 10.745, 12.421], [3.229, 0.224, 12.356], [3.206, 4.842, 12.63], [2.567, 8.329, 13.029], [6.194, 3.36, 13.544], [2.928, 10.326, 13.649], [4.766, 0.255, 13.728], [7.011, 6.156, 14.274], [3.638, 2.676, 14.307], [5.416, 8.06, 14.972], [4.678, 5.233, 15.094], [5.994, 10.766, 15.169], [3.454, 10.164, 15.689], [1.533, 1.202, 15.628], [2.178, 4.247, 15.891], [2.989, 7.217, 16.014], [5.349, 3.267, 16.842], [6.112, 6.355, 17.112], [6.836, 9.257, 17.217], [4.654, 0.332, 16.981], [3.652, 5.369, 17.96], [4.282, 8.518, 17.963], [4.954, 11.386, 17.847], [2.879, 2.377, 17.828], [1.29, 4.438, 19.173], [2.124, 7.406, 19.356], [2.822, 10.43, 19.33], [0.602, 1.495, 19.142], [4.354, 3.583, 20.018], [5.127, 6.601, 20.155], [5.856, 9.513, 20.208], [3.637, 0.562, 20.07], [2.936, 5.563, 21.521], [3.598, 8.564, 21.611], [4.305, 11.474, 21.489], [2.219, 2.67, 21.421], [6.203, 4.708, 22.164], [6.903, 7.682, 22.463], [7.617, 10.642, 22.446], [5.474, 1.72, 22.148]]}, "structure_relaxed_in_r2scan": {"lattice_angstrom": [[5.808, 0.0, 0.0], [2.884, 11.902, 0.0], [1.663, -1.408, 40.207]], "species": ["Hf", "Hf", "Hf", "Hf", "Pd", "Pd", "Pd", "Ga", "Pd", "O", "Hf", "Hf", "Hf", "Hf", "O", "O", "Ga", "O", "Hf", "O", "Hf", "Hf", "O", "O", "Ga", "O", "O", "Ga", "O", "O", "O", "Ga", "O", "Ga", "Ga", "O", "Ga", "O", "O", "Ga", "Ga", "O", "O", "O", "Ga", "O", "O", "O", "O", "O", "Ga", "O", "Ga", "Ga", "Ga", "Ga", "Ga", "Ga", "Ga", "O", "O", "O", "O", "O", "O", "Ga", "Ga", "Ga", "Ga", "O", "O", "O", "O", "O", "O", "Ga", "Ga", "Ga", "Ga", "O", "O", "O", "O", "O", "O", "Ga", "Ga", "Ga", "Ga", "O", "O", "O", "O", "O", "O", "Ga", "Ga", "Ga", "Ga", "O", "O", "O", "O", "O", "O", "Ga", "Ga", "Ga", "Ga", "O", "O", "O", "O", "O", "O", "Ga", "Ga", "Ga", "Ga", "O", "O", "O", "O", "O", "O", "Ga", "Ga", "Ga", "Ga", "O", "O", "O", "O", "O", "O", "Ga", "Ga", "Ga", "Ga", "O", "O", "O", "O", "O", "O", "Ga", "Ga", "O", "O", "Ga", "Ga", "O", "O", "O", "O", "Ga", "O", "O", "O", "O", "Ga", "Ga", "O", "Ga", "O", "Hf", "O", "Ga", "Ga", "Ga", "Hf", "O", "Hf", "O", "O", "Hf", "O", "Hf", "Hf", "Hf", "O", "Hf", "Ga", "Pd", "Pd", "Pd", "Pd", "Hf", "Hf", "Hf", "Hf", "Hf", "Hf", "Hf", "Hf", "Pd", "Pd", "Pd", "Pd", "Hf", "Hf", "Hf", "Hf", "Hf", "Hf", "Hf", "Hf", "Pd", "Pd", "Pd", "Pd", "Hf", "Hf", "Hf", "Hf"], "cartesian_positions_angstrom": [[1.284, 2.255, -16.752], [2.21, 5.132, -16.511], [2.859, 7.972, -16.62], [3.414, 11.099, -16.503], [5.95, 6.961, -15.785], [4.616, 1.326, -15.897], [6.801, 10.039, -15.675], [5.288, 4.327, -16.087], [3.217, 3.395, -14.891], [3.768, 11.03, -14.477], [4.611, 9.063, -14.406], [2.107, 0.884, -14.174], [4.67, 5.646, -13.738], [1.911, 7.774, -13.784], [5.725, 3.786, -13.084], [6.166, 1.137, -13.103], [6.292, 10.712, -12.904], [3.118, 9.074, -12.815], [1.823, 4.238, -12.741], [2.84, 6.16, -12.451], [4.54, 2.233, -12.523], [3.16, 11.13, -12.398], [2.421, 2.234, -12.221], [5.928, 5.956, -12.052], [5.51, 7.977, -12.051], [4.656, 0.849, -11.026], [4.186, 3.833, -10.746], [2.837, 6.997, -10.73], [4.272, 11.795, -10.678], [7.066, 7.969, -10.572], [1.491, 3.922, -10.618], [5.675, 4.859, -10.574], [4.417, 7.905, -10.514], [7.241, 9.93, -10.532], [1.568, 1.793, -10.539], [2.849, 5.962, -9.192], [4.493, 1.166, -9.24], [2.844, 2.049, -9.108], [5.894, 9.828, -9.077], [4.308, 10.81, -9.133], [2.992, 4.043, -9.195], [2.711, 9.921, -9.051], [6.108, 2.004, -9.078], [5.796, 5.88, -9.064], [5.68, 7.793, -9.044], [4.352, 0.089, -7.703], [4.194, 3.977, -7.629], [4.412, 11.845, -7.603], [7.096, 7.988, -7.586], [1.621, 3.89, -7.586], [2.872, 6.992, -7.638], [4.469, 7.896, -7.561], [5.819, 4.818, -7.568], [7.311, 10.036, -7.568], [1.425, 1.879, -7.549], [4.34, 10.826, -6.08], [4.37, 1.052, -6.118], [2.998, 4.066, -6.091], [5.706, 7.822, -6.067], [2.72, 9.97, -6.07], [5.972, 1.949, -6.074], [5.93, 9.844, -6.082], [2.786, 2.049, -6.072], [2.85, 5.995, -6.087], [5.844, 5.892, -6.075], [5.802, 4.873, -4.557], [2.89, 7.029, -4.557], [7.328, 10.013, -4.557], [1.364, 1.888, -4.557], [4.192, 3.996, -4.557], [4.5, 7.906, -4.557], [1.58, 3.888, -4.557], [7.111, 8.013, -4.557], [4.309, 0.045, -4.557], [4.382, 11.857, -4.557], [4.339, 10.824, -3.038], [4.352, 1.078, -3.038], [2.982, 4.062, -3.038], [5.709, 7.839, -3.038], [2.729, 9.947, -3.038], [5.962, 1.955, -3.038], [5.926, 9.839, -3.038], [2.766, 2.062, -3.038], [2.847, 5.996, -3.038], [5.844, 5.906, -3.038], [5.802, 4.873, -1.519], [2.89, 7.029, -1.519], [7.328, 10.013, -1.519], [1.364, 1.888, -1.519], [4.192, 3.996, -1.519], [4.5, 7.906, -1.519], [1.58, 3.888, -1.519], [7.111, 8.013, -1.519], [4.309, 0.045, -1.519], [4.382, 11.857, -1.519], [4.339, 10.824, 0.0], [4.352, 1.078, 0.0], [2.982, 4.062, 0.0], [5.709, 7.839, 0.0], [2.729, 9.947, 0.0], [5.962, 1.955, 0.0], [5.926, 9.839, 0.0], [2.766, 2.062, 0.0], [2.847, 5.996, 0.0], [5.844, 5.906, 0.0], [5.802, 4.873, 1.519], [2.89, 7.029, 1.519], [7.328, 10.013, 1.519], [1.364, 1.888, 1.519], [4.192, 3.996, 1.519], [4.5, 7.906, 1.519], [1.58, 3.888, 1.519], [7.111, 8.013, 1.519], [4.309, 0.045, 1.519], [4.382, 11.857, 1.519], [4.339, 10.824, 3.038], [4.352, 1.078, 3.038], [2.982, 4.062, 3.038], [5.709, 7.839, 3.038], [2.729, 9.947, 3.038], [5.962, 1.955, 3.038], [5.926, 9.839, 3.038], [2.766, 2.062, 3.038], [2.847, 5.996, 3.038], [5.844, 5.906, 3.038], [5.802, 4.873, 4.557], [2.89, 7.029, 4.557], [7.328, 10.013, 4.557], [1.364, 1.888, 4.557], [4.192, 3.996, 4.557], [4.5, 7.906, 4.557], [1.58, 3.888, 4.557], [7.111, 8.013, 4.557], [4.309, 0.045, 4.557], [4.382, 11.857, 4.557], [4.35, 10.918, 6.175], [4.34, 1.083, 6.101], [2.938, 4.078, 5.987], [5.677, 7.842, 6.117], [2.766, 9.96, 6.071], [5.966, 1.928, 6.068], [5.913, 9.865, 6.153], [2.744, 2.027, 6.056], [2.809, 6.025, 6.071], [5.852, 5.908, 6.079], [7.395, 10.04, 7.537], [5.814, 4.767, 7.525], [4.164, 4.036, 7.413], [1.626, 3.9, 7.457], [1.344, 1.893, 7.638], [2.788, 7.017, 7.629], [7.032, 8.04, 7.642], [4.255, 0.066, 7.64], [4.465, 7.784, 7.654], [4.263, 11.858, 7.775], [3.024, 4.063, 8.867], [5.729, 2.489, 8.849], [2.71, 5.915, 9.111], [2.424, 9.978, 9.212], [2.675, 2.154, 9.111], [5.495, 7.49, 9.251], [4.434, 1.07, 9.241], [5.804, 5.36, 9.262], [3.91, 11.213, 9.566], [5.373, 10.34, 10.358], [5.76, 3.764, 10.506], [3.75, 3.798, 10.65], [7.159, 9.717, 10.829], [2.487, 6.812, 10.818], [5.967, 0.912, 11.341], [2.847, 1.954, 11.44], [1.588, 3.7, 11.782], [5.444, 7.106, 11.995], [5.268, 5.051, 12.17], [4.339, 8.752, 12.278], [4.655, 10.72, 12.535], [3.225, 0.198, 12.276], [3.208, 4.839, 12.672], [2.495, 8.317, 13.082], [6.218, 3.258, 13.57], [2.936, 10.347, 13.703], [4.72, 0.206, 13.699], [6.986, 6.101, 14.263], [3.625, 2.662, 14.273], [5.411, 8.015, 14.893], [4.707, 5.157, 15.101], [5.967, 10.704, 15.152], [3.418, 10.139, 15.741], [1.547, 1.122, 15.629], [2.124, 4.213, 15.9], [3.012, 7.168, 16.009], [5.325, 3.206, 16.828], [6.095, 6.344, 17.092], [6.826, 9.231, 17.254], [4.64, 0.287, 17.009], [3.688, 5.329, 17.952], [4.276, 8.522, 17.954], [4.947, 11.347, 17.81], [2.852, 2.309, 17.737], [1.252, 4.402, 19.106], [2.155, 7.34, 19.35], [2.856, 10.408, 19.35], [0.602, 1.471, 19.136], [4.328, 3.536, 19.997], [5.162, 6.544, 20.155], [5.922, 9.441, 20.264], [3.62, 0.509, 20.06], [2.998, 5.502, 21.556], [3.668, 8.482, 21.64], [4.435, 11.381, 21.593], [2.352, 2.577, 21.542], [6.278, 4.599, 22.049], [7.02, 7.59, 22.459], [7.679, 10.614, 22.418], [5.556, 1.63, 22.085]]}}], "notes_on_the_results": {"notes": ["in cell 1 one or more of the contact's atoms have at least four O neighbours, as in their oxide, which the mixed layer's thickness can miss; the barrier is that of this reacted interface", "at electron barriers under 0.31 eV the Fermi level is inside r²SCAN's own conduction band, whose electrons may hold the barrier up", "in its cell the two crystals have mixed, so the interface isn't abrupt: the barrier there is that of the mixed layer found, and not of the contact's own crystal and face, and the interface energy includes the heat of that reaction, as far as this thin cell and short search let it go", "the search could add or remove atoms at the chemical potentials given, as if from a reservoir, and the interface energy includes what that gained; had the two crystals been their only source, with pure elements left over, the same cells would give −0.62 J/m², or less if those elements reacted in turn", "the valence edge is the highest level on the k-mesh, without spin–orbit coupling, so the gap and the hole barrier may be a little over this method's converged values"]}, "run_times": ["structure search with the learned potential PET-MAD, 2 runs (204 to 215 atoms): 649 to 657 s each on 16 vCPUs (Intel Xeon).", "r²SCAN relaxation (215 atoms): 525 s on 16 vCPUs (AMD EPYC).", "r²SCAN single point (215 atoms): 3,675 s on 16 vCPUs (AMD EPYC)."]}